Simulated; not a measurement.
{"formula": "LaPtGe", "space_group": "I4_1md", "property": "shifts of the vibrations at Γ with pressure", "method": {"name": "harmonic modes at Γ, from force constants by perturbation theory in r²SCAN, in cells with 2% less and more volume, with the shape and atoms relaxed", "program": "The DFT code, with our own scripts for the modes and their slopes", "known_error": "In our only test on a metal, Sb, the slope was nearly twice the measured one, while in 14 insulators without moments, half of 62 measured slopes, all under 10 cm⁻¹ per GPa, were met within 0.4."}, "notes": ["A Grüneisen parameter is −d ln ν/d ln V, and a slope is that times the frequency over the bulk modulus, both at zero pressure and 0 K.", "In our tests, two codes' Grüneisen parameters differed by up to 0.15 for lines above 170 cm⁻¹, and mostly by up to 0.4 for those from 90 to 150, and none under 90 was compared. For a line near 90 cm⁻¹ that pressure softens fast, they were −5.9 and −4.4.", "In our tests on 20 non-magnetic metals in r²SCAN, 1.5 times the k-points along each axis changed the highest line's Grüneisen parameter by 3% or less in 18, and by 10 and 14% in the other two.", "The k-points can move a metal's low modes far: in our tests a denser mesh raised one by half in one metal, and made a large imaginary one real in another.", "The values leave out spin–orbit coupling."], "caution": "Some of these results are doubtful; see the notes after them.", "values": {"highest_mode_slope_cm-1_per_GPa": 4.3, "highest_mode_gruneisen_parameter": 2.04, "least_gruneisen_parameter_of_modes_from_50_cm-1": 1.4, "modes": [{"frequency_cm-1": 57, "symmetry": "E", "allowed_in": "Raman and infrared", "gruneisen_parameter": 2.7, "slope_cm-1_per_GPa": 1.4, "kinetic_energy_and_motion": "La 43%, Pt 38%, Ge 19%"}, {"frequency_cm-1": 74, "symmetry": "E", "allowed_in": "Raman and infrared", "gruneisen_parameter": 1.4, "slope_cm-1_per_GPa": 0.9, "kinetic_energy_and_motion": "Pt 68%, La 23%"}, {"frequency_cm-1": 93, "symmetry": "A1", "allowed_in": "Raman and infrared", "gruneisen_parameter": 2.1, "slope_cm-1_per_GPa": 1.8, "kinetic_energy_and_motion": "La 65%, Pt 31%"}, {"frequency_cm-1": 93, "symmetry": "B1", "allowed_in": "Raman", "gruneisen_parameter": 1.9, "slope_cm-1_per_GPa": 1.6, "kinetic_energy_and_motion": "La 52%, Pt 44%"}, {"frequency_cm-1": 95, "symmetry": "E", "allowed_in": "Raman and infrared", "gruneisen_parameter": 2.2, "slope_cm-1_per_GPa": 1.9, "kinetic_energy_and_motion": "La 69%, Pt 27%"}, {"frequency_cm-1": 122, "symmetry": "B1", "allowed_in": "Raman", "gruneisen_parameter": 1.8, "slope_cm-1_per_GPa": 2.1, "kinetic_energy_and_motion": "Pt 54%, La 46%"}, {"frequency_cm-1": 125, "symmetry": "E", "allowed_in": "Raman and infrared", "gruneisen_parameter": 1.5, "slope_cm-1_per_GPa": 1.7, "kinetic_energy_and_motion": "Ge 71%, La 29%"}, {"frequency_cm-1": 207, "symmetry": "B1", "allowed_in": "Raman", "gruneisen_parameter": 1.89, "slope_cm-1_per_GPa": 3.6, "kinetic_energy_and_motion": "Ge 96%; stretches Pt–Ge"}, {"frequency_cm-1": 213, "symmetry": "A1", "allowed_in": "Raman and infrared", "gruneisen_parameter": 2.17, "slope_cm-1_per_GPa": 4.3, "kinetic_energy_and_motion": "Ge 78%, Pt 21%; stretches Pt–Ge"}, {"frequency_cm-1": 225, "symmetry": "E", "allowed_in": "Raman and infrared", "gruneisen_parameter": 2.04, "slope_cm-1_per_GPa": 4.3, "kinetic_energy_and_motion": "Ge 79%, Pt 19%; stretches Pt–Ge"}], "bulk_modulus_GPa": 107, "percent_change_of_axes_for_1_percent_of_volume": {"a": 0.41, "c": 0.19}}, "measured": ["Measured: bulk modulus 144 GPa (tetragonal, non-centrosymmetric ordered alpha-ThSi2 type, 300 K, high-pressure synchrotron powder XRD)."], "structure": {"cell": {"a": 4.289, "c": 15.044}, "sites": [["La", "4a", 0, 0, 0], ["Pt", "4a", 0, 0, 0.4146], ["Ge", "4a", 0, 0, 0.5808]], "relaxed_in": "r²SCAN", "starting_structure": "a calculated one from the Materials Project"}, "ground_state": {"method": "r²SCAN", "program": "dft", "energy_above_hull_meV_per_atom": 0, "magnetic_order": "none"}, "notes_on_the_results": {"notes": ["If it's really a metal, free electrons largely hide the infrared lines.", "A separate calculation of its harmonic spectrum, by frozen waves, found no imaginary mode at its own wavevectors."]}, "run_times": {"this_property": ["r²SCAN relaxation in a fixed cell, 5 runs (6 atoms, 800 k-points): from 13 s (2 steps) to 19 s (4 steps) on 16 vCPUs (AMD EPYC), summing to 78 s.", "r²SCAN DFPT Γ-point phonons with their ground state, 3 runs (6 atoms, 800 k-points): 6.0 to 6.6 min each on 16 vCPUs (AMD EPYC), summing to 19 min.", "Together these used 5.3 vCPU-hours."]}}